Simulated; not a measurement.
{"material": "amorphous Al₀.₉Sr₀.₁O₁.₄₅ on Si", "family": "amorphous insulators on silicon, germanium and other cubic channels", "design": {"channel": "Si", "host": "Al", "guest": "Sr", "share": 0.1, "nitrogen": 0}, "what": "one cell of amorphous Al₀.₉Sr₀.₁O₁.₄₅", "formula": "Al44Sr5O71", "method": "Quenched from the melt with the learned potential PET-MAD, which also gave the vibrations, and relaxed with its cell in r²SCAN (our DFT code). The gap with vibrations is from one snapshot, so its difference from the gap at rest is noisy. A gap is at Γ. It passes over one filled level for every 20 anions, and up to as many empty ones that are spread over fewer than ten atoms. Our DFT code is version 0.2.0, and VASP is version 6.6.1, in our patched build r10. PET-MAD gives forces in two ways, as the gradient of its energy and by a quicker direct prediction, which needn't agree with it. This cell was quenched with the gradient, and the glasses in the method's own check against measurements with the direct forces. The optical permittivity is from r²SCAN in VASP.", "check_against_measurements": {"summary": "This method failed its check, against internal photoemission from one group on 12 channels and photoemission from seven groups on silicon. Between channels, a change in the insulator's conduction edge over the channel's valence edge was 0.68 eV off (root mean square), where 0.5 was allowed and predicting no change gives 0.70. A change of insulator was 0.69 eV off for electrons, against 0.64, and 0.87 for holes, against 0.92. Without silica, both were about twice as far off as predicting no change. Against internal photoemission, the conduction edges of insulators other than silica lay 0.5 eV too low on silicon, on average, and 0.5 eV too high on germanium. Barriers for holes were 0.7 eV too high on average, and Al₂O₃'s and HfO₂'s on silicon 0.9 to 2.3 eV too high. Nine of the alloy channels weren't compared, SiGe among them. The channel's gap, which the barrier for electrons subtracts, is unchecked, as are the density, the permittivity and the bonds.", "properties": {}}, "caveats": ["By our own rule, a cell is partly crystallised if its cations' strongest Bragg peak is over half a perfect crystal's. Glassy ones have 0.15 to 0.4 of it, and some lie between.", "The hybrid's gaps of these glasses can miss those of real films by about 2 eV either way. Silica's is 9.9 eV against a measured 8.9 (Afanas'ev and Stesmans, 2000)."], "quench_ps": 13.8, "partly_crystallised": false, "density_g_cm3": 3.16, "optical_permittivity_zz": 2.723, "gap_ev": {"r2scan": 4.443, "hse06": 5.506, "dielectric_dependent_pbe0": 7.413, "dielectric_dependent_pbe0_with_vibrations": 7.182}, "cations": {"Al": {"anions_around": 4.455, "median_bond_angstrom": 1.799}, "Sr": {"anions_around": 6.6, "median_bond_angstrom": 2.619}}, "largest_force_left_ev_angstrom": 0.047, "structure_from_learned_potential": {"lattice_angstrom": [[11.333, 0.0, 0.0], [0.0, 11.333, 0.0], [0.0, 0.0, 11.333]], "sites_fractional": [["O", 0.1989, 0.4061, 0.4968], ["O", 0.1033, 0.2241, 0.8204], ["O", 0.1064, 0.9514, 0.8718], ["O", 0.4674, 0.8974, 0.8754], ["O", 0.0613, 0.6502, 0.1393], ["O", 0.5523, 0.1213, 0.774], ["O", 0.1503, 0.8972, 0.326], ["Al", 0.0037, 0.9176, 0.3632], ["Sr", 0.6512, 0.8845, 0.7305], ["O", 0.495, 0.1111, 0.2718], ["O", 0.8771, 0.9059, 0.0984], ["O", 0.9564, 0.0811, 0.9949], ["O", 0.6067, 0.5092, 0.7232], ["O", 0.4454, 0.9534, 0.64], ["Al", 0.4298, 0.7524, 0.226], ["O", 0.7438, 0.1226, 0.9459], ["Al", 0.4634, 0.6055, 0.4751], ["Al", 0.2111, 0.2108, 0.2083], ["Sr", 0.005, 0.3935, 0.6951], ["Al", 0.7951, 0.8293, 0.2133], ["O", 0.2597, 0.8447, 0.54], ["Al", 0.4291, 0.0118, 0.7789], ["Al", 0.4144, 0.1149, 0.1386], ["Al", 0.1596, 0.0812, 0.8065], ["Al", 0.8789, 0.1935, 0.9089], ["Sr", 0.9295, 0.6751, 0.5653], ["Al", 0.4634, 0.2347, 0.3702], ["O", 0.3027, 0.6212, 0.443], ["O", 0.3733, 0.8238, 0.3581], ["Al", 0.2201, 0.9111, 0.1885], ["Al", 0.4567, 0.4861, 0.734], ["Al", 0.8512, 0.9658, 0.5242], ["O", 0.1311, 0.221, 0.071], ["O", 0.8221, 0.4909, 0.4957], ["Al", 0.7182, 0.5599, 0.8211], ["Sr", 0.2577, 0.2032, 0.5671], ["Al", 0.9812, 0.19, 0.1182], ["O", 0.8668, 0.2415, 0.7673], ["O", 0.7688, 0.8309, 0.5346], ["O", 0.4898, 0.8933, 0.1667], ["Al", 0.8137, 0.2028, 0.6296], ["O", 0.422, 0.3273, 0.7186], ["Al", 0.9317, 0.1933, 0.3747], ["O", 0.69, 0.5006, 0.2502], ["O", 0.5241, 0.742, 0.5302], ["Al", 0.5672, 0.4496, 0.3387], ["O", 0.2752, 0.0526, 0.1715], ["O", 0.0722, 0.7805, 0.6901], ["O", 0.5636, 0.9327, 0.4259], ["Al", 0.4268, 0.5914, 0.0067], ["Al", 0.3156, 0.4037, 0.0928], ["O", 0.4682, 0.1967, 0.5218], ["Al", 0.0102, 0.6668, 0.2809], ["Al", 0.1102, 0.3155, 0.9477], ["O", 0.2757, 0.5656, 0.0445], ["O", 0.6829, 0.2981, 0.6195], ["O", 0.9376, 0.8085, 0.9132], ["O", 0.2132, 0.3937, 0.2154], ["Al", 0.4224, 0.8724, 0.5085], ["O", 0.894, 0.0349, 0.3849], ["O", 0.1828, 0.5325, 0.7079], ["Al", 0.2304, 0.7614, 0.4083], ["Al", 0.1808, 0.7045, 0.066], ["O", 0.9991, 0.9057, 0.5204], ["O", 0.6113, 0.2945, 0.332], ["O", 0.358, 0.2542, 0.127], ["O", 0.4689, 0.46, 0.0799], ["Al", 0.7233, 0.254, 0.2267], ["Al", 0.2505, 0.5346, 0.5689], ["O", 0.5944, 0.5076, 0.4827], ["O", 0.6867, 0.7529, 0.3075], ["O", 0.6538, 0.278, 0.0944], ["O", 0.9284, 0.2308, 0.5264], ["O", 0.2907, 0.7697, 0.1591], ["Al", 0.6446, 0.8009, 0.4481], ["O", 0.696, 0.4884, 0.957], ["O", 0.7641, 0.7059, 0.1075], ["Al", 0.542, 0.2325, 0.6507], ["O", 0.9224, 0.5446, 0.2763], ["Al", 0.3743, 0.2687, 0.8588], ["O", 0.2881, 0.2232, 0.3552], ["O", 0.0793, 0.4648, 0.9095], ["Al", 0.0758, 0.7988, 0.8378], ["O", 0.5174, 0.6898, 0.0889], ["O", 0.8309, 0.1489, 0.1705], ["O", 0.9213, 0.8011, 0.302], ["Al", 0.7888, 0.7858, 0.9705], ["O", 0.518, 0.295, 0.9177], ["Al", 0.8201, 0.4638, 0.3467], ["O", 0.05, 0.1831, 0.2686], ["O", 0.0908, 0.6858, 0.4111], ["Al", 0.7767, 0.0277, 0.0786], ["O", 0.1189, 0.8698, 0.0813], ["Al", 0.534, 0.9102, 0.0138], ["O", 0.3197, 0.1198, 0.8248], ["O", 0.7263, 0.7116, 0.8479], ["O", 0.6871, 0.9077, 0.9818], ["O", 0.274, 0.3583, 0.9364], ["O", 0.7047, 0.9665, 0.2133], ["O", 0.9386, 0.3022, 0.0063], ["O", 0.8421, 0.3123, 0.3135], ["Al", 0.5973, 0.1619, 0.929], ["Al", 0.5935, 0.3916, 0.0178], ["Al", 0.6396, 0.6438, 0.1981], ["Al", 0.2675, 0.3854, 0.3587], ["O", 0.393, 0.5582, 0.856], ["Al", 0.003, 0.9313, 0.0021], ["O", 0.5108, 0.0712, 0.0234], ["O", 0.7791, 0.0523, 0.6251], ["Al", 0.2116, 0.5461, 0.8669], ["O", 0.1693, 0.6981, 0.9069], ["O", 0.8245, 0.5184, 0.7148], ["Sr", 0.9146, 0.516, 0.0566], ["Al", 0.5659, 0.9752, 0.2788], ["Al", 0.131, 0.8968, 0.6079], ["O", 0.4219, 0.3984, 0.3597], ["O", 0.1607, 0.0383, 0.6585], ["Al", 0.706, 0.463, 0.5991], ["O", 0.5, 0.6229, 0.3027], ["O", 0.4004, 0.5386, 0.606]]}, "structure_after_r2scan": {"lattice_angstrom": [[11.319, -0.013, 0.117], [-0.013, 11.368, -0.02], [0.117, -0.02, 11.278]], "sites_fractional": [["O", 0.1966, 0.4068, 0.4996], ["O", 0.1054, 0.2249, 0.8185], ["O", 0.1099, 0.9479, 0.8697], ["O", 0.4676, 0.8984, 0.8778], ["O", 0.0604, 0.6519, 0.1367], ["O", 0.5522, 0.1209, 0.7744], ["O", 0.151, 0.8994, 0.3273], ["Al", 0.0032, 0.9182, 0.3633], ["Sr", 0.6513, 0.8859, 0.7329], ["O", 0.4919, 0.1108, 0.2723], ["O", 0.8775, 0.9068, 0.0974], ["O", 0.9604, 0.0804, 0.9916], ["O", 0.6072, 0.5105, 0.7226], ["O", 0.4424, 0.9527, 0.6421], ["Al", 0.43, 0.7515, 0.2257], ["O", 0.7464, 0.119, 0.9437], ["Al", 0.4638, 0.6053, 0.4755], ["Al", 0.2097, 0.2111, 0.208], ["Sr", 0.0061, 0.3951, 0.6928], ["Al", 0.7952, 0.8297, 0.2133], ["O", 0.2574, 0.8463, 0.5405], ["Al", 0.4289, 0.0116, 0.7815], ["Al", 0.4142, 0.1161, 0.1388], ["Al", 0.1596, 0.081, 0.8074], ["Al", 0.8817, 0.1925, 0.9078], ["Sr", 0.9241, 0.6772, 0.5651], ["Al", 0.4623, 0.2351, 0.3705], ["O", 0.3021, 0.6224, 0.447], ["O", 0.3737, 0.8221, 0.3588], ["Al", 0.2213, 0.9116, 0.1882], ["Al", 0.4571, 0.4846, 0.7338], ["Al", 0.8488, 0.968, 0.5251], ["O", 0.1322, 0.2229, 0.0701], ["O", 0.8222, 0.4901, 0.4943], ["Al", 0.7188, 0.5605, 0.8196], ["Sr", 0.2561, 0.2039, 0.57], ["Al", 0.9818, 0.189, 0.117], ["O", 0.8667, 0.245, 0.768], ["O", 0.7652, 0.8341, 0.5351], ["O", 0.4892, 0.8933, 0.167], ["Al", 0.813, 0.2043, 0.6317], ["O", 0.4237, 0.3264, 0.7204], ["Al", 0.9297, 0.1934, 0.3738], ["O", 0.6908, 0.4995, 0.2473], ["O", 0.5217, 0.742, 0.5307], ["Al", 0.5661, 0.4491, 0.3374], ["O", 0.2746, 0.0536, 0.1705], ["O", 0.0705, 0.7783, 0.6881], ["O", 0.5611, 0.9335, 0.4267], ["Al", 0.4278, 0.5909, 0.0074], ["Al", 0.3146, 0.4036, 0.0929], ["O", 0.4671, 0.1967, 0.522], ["Al", 0.0093, 0.668, 0.2797], ["Al", 0.111, 0.3164, 0.9467], ["O", 0.2758, 0.5653, 0.046], ["O", 0.6818, 0.2978, 0.6198], ["O", 0.9411, 0.805, 0.9143], ["O", 0.2123, 0.3929, 0.2174], ["Al", 0.4198, 0.8719, 0.5105], ["O", 0.893, 0.0354, 0.3848], ["O", 0.1853, 0.5307, 0.712], ["Al", 0.23, 0.7607, 0.4098], ["Al", 0.1823, 0.7059, 0.0655], ["O", 0.996, 0.9074, 0.5216], ["O", 0.6103, 0.2944, 0.3291], ["O", 0.3585, 0.2547, 0.126], ["O", 0.4681, 0.4596, 0.0799], ["Al", 0.724, 0.2546, 0.2232], ["Al", 0.252, 0.5337, 0.5714], ["O", 0.5949, 0.5067, 0.481], ["O", 0.6853, 0.7528, 0.3075], ["O", 0.6553, 0.2772, 0.0905], ["O", 0.9264, 0.2323, 0.5249], ["O", 0.2909, 0.7694, 0.1595], ["Al", 0.6424, 0.8032, 0.4486], ["O", 0.6958, 0.4898, 0.9565], ["O", 0.7652, 0.7061, 0.1069], ["Al", 0.5412, 0.2306, 0.6505], ["O", 0.921, 0.5466, 0.2756], ["Al", 0.3761, 0.2672, 0.8612], ["O", 0.2854, 0.2232, 0.3561], ["O", 0.081, 0.4656, 0.9132], ["Al", 0.0792, 0.7955, 0.8363], ["O", 0.5184, 0.6879, 0.09], ["O", 0.8303, 0.1477, 0.1686], ["O", 0.9205, 0.8023, 0.3022], ["Al", 0.7905, 0.7847, 0.9689], ["O", 0.52, 0.2948, 0.9176], ["Al", 0.8194, 0.4632, 0.3451], ["O", 0.0489, 0.1814, 0.267], ["O", 0.0898, 0.6875, 0.4089], ["Al", 0.7767, 0.0264, 0.0774], ["O", 0.1206, 0.8711, 0.082], ["Al", 0.5353, 0.9118, 0.0142], ["O", 0.3192, 0.1192, 0.8277], ["O", 0.729, 0.7119, 0.8458], ["O", 0.6884, 0.9058, 0.9808], ["O", 0.2752, 0.3589, 0.9368], ["O", 0.7033, 0.9654, 0.2131], ["O", 0.9395, 0.3007, 0.0062], ["O", 0.8422, 0.3124, 0.3102], ["Al", 0.6011, 0.1638, 0.9302], ["Al", 0.5938, 0.3918, 0.0174], ["Al", 0.6403, 0.643, 0.198], ["Al", 0.266, 0.3844, 0.3602], ["O", 0.3946, 0.5592, 0.8564], ["Al", 0.0056, 0.93, 0.0013], ["O", 0.514, 0.072, 0.0247], ["O", 0.7787, 0.054, 0.6291], ["Al", 0.2142, 0.5459, 0.8693], ["O", 0.1745, 0.6989, 0.9061], ["O", 0.826, 0.518, 0.7131], ["Sr", 0.9146, 0.5159, 0.0566], ["Al", 0.5633, 0.9757, 0.2793], ["Al", 0.1273, 0.8981, 0.6082], ["O", 0.4206, 0.397, 0.3607], ["O", 0.1577, 0.0394, 0.6582], ["Al", 0.7054, 0.462, 0.5979], ["O", 0.4996, 0.6208, 0.3027], ["O", 0.4015, 0.5342, 0.6053]]}, "run_times": ["r²SCAN and HSE06 on the channel's crystal in our DFT code (8 atoms): 26 s on 16 vCPUs (Intel Xeon).", "melt and quench of the insulator on the channel with PET-MAD, 10 runs (234 atoms): 518 to 1,430 s each on 16 vCPUs (AMD EPYC, Intel Xeon).", "r²SCAN relaxation of the stack in our DFT code, 10 runs (234 atoms): 110 to 267 s each on 16 vCPUs (Intel Xeon).", "melt, quench and vibrations of the glass with PET-MAD, on its energy's gradient, 6 runs (120 atoms): 3,683 to 3,813 s each on 4 vCPUs (AMD EPYC).", "r²SCAN relaxation of the glass in our DFT code, 6 runs (120 atoms): 91 to 469 s each on 16 vCPUs (AMD EPYC, Intel Xeon).", "levels of the glass in our DFT code, once with HSE06 and twice with dielectric-dependent PBE0, 6 runs (120 atoms): 153 to 472 s each on 16 vCPUs (AMD EPYC, Intel Xeon)."]}